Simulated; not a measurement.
{"pair": "Hf–Os", "atomic_numbers": [72, 76], "series": ["Short-range repulsion between Hf and another atom", "Short-range repulsion between Os and another atom"], "about": "The energy of two neutral atoms as they're pushed together, over that of the separate atoms in the same method. It sets how an ion scatters and slows in plasma etching, sputtering and implantation. Each value is that of the lowest electronic state found with the nuclei at rest. A real collision can be too fast to stay in that state, and can eject electrons, and in a solid the neighbours change the last few eV.", "method": "All-electron calculations in PySCF, spin-unrestricted, with scalar relativity (spin-free X2C), Gaussian nuclei, density fitting and no spin–orbit coupling. The basis is Dyall's uncontracted all-electron triple-zeta one, to which we added even-tempered diffuse functions, and d and f functions in its gaps. It has no counterpoise correction. Of the functionals, r²SCAN is the main one, and only ωB97M-V has a term for dispersion.", "search": "At each distance r²SCAN searched the spins and the numbers of filled σ, π, δ and φ orbitals, in the like double-zeta basis, with real orbitals and the symmetry C2v. It moved one electron at a time, tried the neighbouring distances' configurations and orbitals, and tried opposite spins on the two atoms. The other methods ranked up to twelve of its configurations within 2 eV of its lowest, in that basis. Its own lowest few and each of theirs were then run in the triple-zeta basis, where each method gives its lowest. They all start from r²SCAN's orbitals, so they can miss a state that it puts higher or lacks, as where Hartree–Fock would part the two spins further, or slide into another of the same symmetry. No solution's stability was tested, so one may be a saddle point, and too high. For each free atom, up to eight within 2 eV were run in every method. A d-block atom was also run from every high-spin filling of its s and d orbitals, and of their hybrids. Under about 100 eV, Hartree–Fock then made a like search of its own for the pair, and gives the lower of its two results. MP2 and CCSD(T) weren't run on that search's states.", "formulas": "ZBL, Kr–C and Molière aren't calculations of this pair. They're the general screened Coulomb formulas that simulators of sputtering and implantation use, with the last two on Firsov's screening length, as in SDTrimSP's manual (Mutzke et al., report IPP 2019-02).", "numerical_checks": "A sample of 89 pairs was searched again, about twice as widely. Atoms with open d shells are the hardest to search, and there is one such atom in 39 of those pairs, and two in 14. Of the sample's 1845 distances, the second search was over 0.05 eV lower at 5 (at worst by 0.08 eV, for Mg–La at 2.2 Å, or 4% of its energy of 2.11 eV), and the first at 4 (at worst by 0.12 eV, for Br–Zr at 2 Å, or 7.1% of its energy of -1.67 eV). At 24 test geometries of 12 pairs, a much finer grid, exact integrals on the same density, and dropping fewer nearly dependent functions each moved r²SCAN's repulsion by at most 0.004 eV, and at most 0.7%.", "lab_check": "This sort of pair hasn't been checked against measurements, which we have only for pairs of noble gases. Pairs of noble gases missed our check against 26 curves of 14 pairs, which were fitted to the scattering of fast beams between 1954 and 1974, and mostly come from one review (Leonas, Sov. Phys. Usp. 15, 266 (1973)). At the middles of those curves, from 0.4 to 78 eV, r²SCAN's closest approach is off by a mean 5.4% (the mark was 5%, the signed mean is +3.7% and the worst 13%), CCSD(T)'s by 5.4% and the ZBL formula's by 9.7%. In its changes between pairs, of a mean 0.61 Å, r²SCAN is off by 21% (the mark was a third), with the right sign in 219 of the 222 over 0.1 Å.", "doubts": ["All the methods lack spin–orbit coupling, which is strong in Hf and Os. In rough tests of six pairs with W, Pt, Pb or Bi (smeared r²SCAN without spin, in the double-zeta basis), it raised the repulsion by 8 to 48% at 2 to 5 eV, and moved it by up to 5% near 35 eV, and by at most 0.6% over 200 eV. So the last few eV are probably too low, and the free atom's spin needn't be the real one's."], "free_atoms_in_r²SCAN": {"Hf": {"spin": 2, "highest_filled_level_eV": -3.78}, "Os": {"spin": 4, "highest_filled_level_eV": -5.02}}, "energies_eV": [{"distance_Å": 0.45, "r²SCAN": 7241.1, "LDA": 7224.9, "PBE0": 7237.3, "ωB97M-V": 7241.4, "Hartree–Fock": 7245.5, "ZBL": 8537.5, "Kr–C": 7050.4, "Molière": 9026.9}, {"distance_Å": 0.5, "r²SCAN": 5087.5, "LDA": 5074.5, "PBE0": 5084.0, "ωB97M-V": 5087.4, "Hartree–Fock": 5087.2, "ZBL": 6118.4, "Kr–C": 4972.7, "Molière": 6548.0}, {"distance_Å": 0.6, "r²SCAN": 2572.5, "LDA": 2563.5, "PBE0": 2570.6, "ωB97M-V": 2572.8, "Hartree–Fock": 2571.6, "ZBL": 3313.1, "Kr–C": 2609.8, "Molière": 3554.6}, {"distance_Å": 0.7, "r²SCAN": 1383.4, "LDA": 1376.6, "PBE0": 1382.3, "ωB97M-V": 1384.1, "Hartree–Fock": 1383.7, "ZBL": 1891.8, "Kr–C": 1443.8, "Molière": 1987.4}, {"distance_Å": 0.8, "r²SCAN": 778.5, "LDA": 772.9, "PBE0": 777.9, "ωB97M-V": 779.4, "Hartree–Fock": 780.6, "ZBL": 1124.4, "Kr–C": 828.6, "Molière": 1134.8}, {"distance_Å": 0.9, "r²SCAN": 448.5, "LDA": 443.8, "PBE0": 448.3, "ωB97M-V": 449.5, "Hartree–Fock": 452.1, "ZBL": 690.2, "Kr–C": 488.0, "Molière": 658.3}, {"distance_Å": 1.0, "r²SCAN": 263.0, "LDA": 259.1, "PBE0": 263.2, "ωB97M-V": 264.2, "Hartree–Fock": 267.6, "ZBL": 435.6, "Kr–C": 292.9, "Molière": 386.7}, {"distance_Å": 1.1, "r²SCAN": 155.7, "LDA": 152.3, "PBE0": 156.0, "ωB97M-V": 157.0, "Hartree–Fock": 160.8, "ZBL": 281.7, "Kr–C": 178.2, "Molière": 229.4}, {"distance_Å": 1.2, "r²SCAN": 91.69, "LDA": 88.53, "PBE0": 92.07, "ωB97M-V": 93.04, "Hartree–Fock": 97.08, "ZBL": 186.2, "Kr–C": 109.6, "Molière": 137.2}, {"distance_Å": 1.3, "r²SCAN": 52.69, "LDA": 49.7, "PBE0": 53.1, "ωB97M-V": 54.09, "Hartree–Fock": 58.26, "ZBL": 125.5, "Kr–C": 67.99, "Molière": 82.68}, {"distance_Å": 1.4, "r²SCAN": 28.74, "LDA": 25.86, "PBE0": 29.17, "ωB97M-V": 30.18, "Hartree–Fock": 34.47, "ZBL": 86.15, "Kr–C": 42.46, "Molière": 50.11}, {"distance_Å": 1.5, "r²SCAN": 14.09, "LDA": 11.28, "PBE0": 14.55, "ωB97M-V": 15.58, "Hartree–Fock": 20.03, "ZBL": 60.08, "Kr–C": 26.67, "Molière": 30.52}, {"distance_Å": 1.6, "r²SCAN": 5.23, "LDA": 2.489, "PBE0": 5.724, "ωB97M-V": 6.817, "Hartree–Fock": 11.48, "ZBL": 42.5, "Kr–C": 16.83, "Molière": 18.68}, {"distance_Å": 1.8, "r²SCAN": -2.959, "LDA": -5.59, "PBE0": -2.407, "ωB97M-V": -1.237, "Hartree–Fock": 3.974, "ZBL": 22.03, "Kr–C": 6.779, "Molière": 7.071}, {"distance_Å": 2.0, "r²SCAN": -5.063, "LDA": -7.641, "PBE0": -4.49, "ωB97M-V": -3.299, "Hartree–Fock": 1.138, "ZBL": 11.86, "Kr–C": 2.766, "Molière": 2.711}], "closest_approach": {"about": "The turning point of a head-on collision with that energy in the centre-of-mass frame, by interpolating each method's energies.", "values": [{"energy_eV": 1, "distance_Å": {"r²SCAN": 1.674, "LDA": 1.624, "PBE0": 1.686, "ωB97M-V": 1.714, "ZBL": 2.876, "Kr–C": 2.23, "Molière": 2.21}, "formulas'_errors_in_%_of_r²SCAN's_distance": {"ZBL": 71.8, "Kr–C": 33.2, "Molière": 32.0}, "of_the_methods_but_Hartree–Fock": {"spread_in_%_of_r²SCAN's_distance": 5.3, "against_ZBL": "all stop the atoms closer together"}}, {"energy_eV": 3, "distance_Å": {"r²SCAN": 1.636, "LDA": 1.592, "PBE0": 1.645, "ωB97M-V": 1.666, "Hartree–Fock": 1.848, "ZBL": 2.475, "Kr–C": 1.982, "Molière": 1.979}, "formulas'_errors_in_%_of_r²SCAN's_distance": {"ZBL": 51.3, "Kr–C": 21.1, "Molière": 20.9}, "of_the_methods_but_Hartree–Fock": {"spread_in_%_of_r²SCAN's_distance": 4.5, "against_ZBL": "all stop the atoms closer together"}}, {"energy_eV": 10, "distance_Å": {"r²SCAN": 1.54, "LDA": 1.512, "PBE0": 1.545, "ωB97M-V": 1.557, "Hartree–Fock": 1.626, "ZBL": 2.057, "Kr–C": 1.714, "Molière": 1.728}, "formulas'_errors_in_%_of_r²SCAN's_distance": {"ZBL": 33.6, "Kr–C": 11.3, "Molière": 12.3}, "of_the_methods_but_Hartree–Fock": {"spread_in_%_of_r²SCAN's_distance": 2.9, "against_ZBL": "all stop the atoms closer together"}}, {"energy_eV": 30, "distance_Å": {"r²SCAN": 1.393, "LDA": 1.379, "PBE0": 1.396, "ωB97M-V": 1.401, "Hartree–Fock": 1.426, "ZBL": 1.704, "Kr–C": 1.475, "Molière": 1.503}, "formulas'_errors_in_%_of_r²SCAN's_distance": {"ZBL": 22.3, "Kr–C": 5.8, "Molière": 7.9}, "of_the_methods_but_Hartree–Fock": {"spread_in_%_of_r²SCAN's_distance": 1.6, "against_ZBL": "all stop the atoms closer together"}}, {"energy_eV": 100, "distance_Å": {"r²SCAN": 1.184, "LDA": 1.178, "PBE0": 1.185, "ωB97M-V": 1.186, "Hartree–Fock": 1.194, "ZBL": 1.36, "Kr–C": 1.219, "Molière": 1.262}, "formulas'_errors_in_%_of_r²SCAN's_distance": {"ZBL": 14.9, "Kr–C": 3.0, "Molière": 6.6}, "of_the_methods_but_Hartree–Fock": {"spread_in_%_of_r²SCAN's_distance": 0.7, "against_ZBL": "all stop the atoms closer together"}}, {"energy_eV": 300, "distance_Å": {"r²SCAN": 0.975, "LDA": 0.973, "PBE0": 0.975, "ωB97M-V": 0.976, "Hartree–Fock": 0.978, "ZBL": 1.085, "Kr–C": 0.995, "Molière": 1.048}, "formulas'_errors_in_%_of_r²SCAN's_distance": {"ZBL": 11.3, "Kr–C": 2.1, "Molière": 7.5}, "of_the_methods_but_Hartree–Fock": {"spread_in_%_of_r²SCAN's_distance": 0.3, "against_ZBL": "all stop the atoms closer together"}}, {"energy_eV": 1000, "distance_Å": {"r²SCAN": 0.756, "LDA": 0.755, "PBE0": 0.756, "ωB97M-V": 0.756, "Hartree–Fock": 0.756, "ZBL": 0.823, "Kr–C": 0.766, "Molière": 0.823}, "formulas'_errors_in_%_of_r²SCAN's_distance": {"ZBL": 9.0, "Kr–C": 1.3, "Molière": 8.9}, "of_the_methods_but_Hartree–Fock": {"spread_in_%_of_r²SCAN's_distance": 0.2, "against_ZBL": "all stop the atoms closer together"}}, {"energy_eV": 3000, "distance_Å": {"r²SCAN": 0.577, "LDA": 0.576, "PBE0": 0.576, "ωB97M-V": 0.577, "Hartree–Fock": 0.577, "ZBL": 0.617, "Kr–C": 0.578, "Molière": 0.629}, "formulas'_errors_in_%_of_r²SCAN's_distance": {"ZBL": 7.0, "Kr–C": 0.2, "Molière": 9.0}, "of_the_methods_but_Hartree–Fock": {"spread_in_%_of_r²SCAN's_distance": 0.1, "against_ZBL": "all stop the atoms closer together"}}]}, "momentum_transfer_cross_section": {"about": "The classical scattering integral of 1 − cos θ over the impact area, at that energy in the centre-of-mass frame, by our own quadrature. A calculated curve counts only where it's positive, so the pair's attraction is left out. The nuclear stopping is the energy that the moving atom loses to one at rest, integrated over the impact area, and so is that area times half its loss in a head-on collision. It's for the elements' mean masses, and leaves out electronic stopping.", "values": [{"energy_eV": 100, "area_Å²": {"r²SCAN": 4.93, "LDA": 4.87, "PBE0": 4.94, "ωB97M-V": 4.95, "ZBL": 6.63, "Kr–C": 5.22, "Molière": 5.54}, "formulas'_errors_in_%_of_r²SCAN's_area": {"ZBL": 34.4, "Kr–C": 5.9, "Molière": 12.3}, "nuclear_stopping": {"Hf on Os": {"energy_in_the_laboratory_eV": 194, "eV_Å²": {"r²SCAN": 477.0, "ZBL": 642.0}}, "Os on Hf": {"energy_in_the_laboratory_eV": 207, "eV_Å²": {"r²SCAN": 509.0, "ZBL": 684.0}}}}, {"energy_eV": 300, "area_Å²": {"r²SCAN": 3.43, "LDA": 3.41, "PBE0": 3.43, "ωB97M-V": 3.43, "ZBL": 4.28, "Kr–C": 3.56, "Molière": 3.9}, "formulas'_errors_in_%_of_r²SCAN's_area": {"ZBL": 24.9, "Kr–C": 3.7, "Molière": 13.6}, "nuclear_stopping": {"Hf on Os": {"energy_in_the_laboratory_eV": 581, "eV_Å²": {"r²SCAN": 996.0, "ZBL": 1240.0}}, "Os on Hf": {"energy_in_the_laboratory_eV": 620, "eV_Å²": {"r²SCAN": 1060.0, "ZBL": 1330.0}}}}, {"energy_eV": 1000, "area_Å²": {"r²SCAN": 2.11, "LDA": 2.11, "PBE0": 2.11, "ωB97M-V": 2.11, "ZBL": 2.53, "Kr–C": 2.17, "Molière": 2.48}, "formulas'_errors_in_%_of_r²SCAN's_area": {"ZBL": 19.5, "Kr–C": 2.8, "Molière": 17.1}, "nuclear_stopping": {"Hf on Os": {"energy_in_the_laboratory_eV": 1938, "eV_Å²": {"r²SCAN": 2050.0, "ZBL": 2450.0}}, "Os on Hf": {"energy_in_the_laboratory_eV": 2066, "eV_Å²": {"r²SCAN": 2180.0, "ZBL": 2610.0}}}}, {"energy_eV": 3000, "area_Å²": {"r²SCAN": 1.26, "LDA": 1.26, "PBE0": 1.26, "ωB97M-V": 1.26, "ZBL": 1.46, "Kr–C": 1.28, "Molière": 1.5}, "formulas'_errors_in_%_of_r²SCAN's_area": {"ZBL": 16.0, "Kr–C": 1.3, "Molière": 19.2}, "nuclear_stopping": {"Hf on Os": {"energy_in_the_laboratory_eV": 5815, "eV_Å²": {"r²SCAN": 3660.0, "ZBL": 4250.0}}, "Os on Hf": {"energy_in_the_laboratory_eV": 6197, "eV_Å²": {"r²SCAN": 3910.0, "ZBL": 4530.0}}}}]}, "electronic_states": {"about": "In r²SCAN. The screening is the energy as a share of the bare nuclei's repulsion. The spin is the excess of electrons with one spin over those with the other, or 2S. Where S² is well over S(S + 1), the determinant mixes several spin states, and its spin needn't be the true ground state's. Other methods' spins are given where their lowest configuration's differs. A dipole is positive if the second atom's end is. The next configuration's energy is over the lowest's, and is given only where one that was run lies within 1 eV. It has to differ in its numbers of σ, π, δ or φ electrons, or of doubly filled orbitals.", "values": [{"distance_Å": 0.45, "screening": 0.0414, "electrons": "48 σ, 64 π, 28 δ, 8 φ", "spin": 0, "S²": 0.0, "highest_filled_level_eV": -3.2, "dipole_D": 0.27, "next_configuration_eV": 0.1, "starts_tried": 21}, {"distance_Å": 0.5, "screening": 0.0323, "electrons": "50 σ, 62 π, 28 δ, 8 φ", "spin": 2, "S²": 2.01, "highest_filled_level_eV": -3.01, "dipole_D": -1.08, "next_configuration_eV": 0.26, "starts_tried": 21}, {"distance_Å": 0.6, "screening": 0.0196, "electrons": "50 σ, 62 π, 28 δ, 8 φ", "spin": 2, "S²": 2.0, "highest_filled_level_eV": -2.44, "dipole_D": -0.53, "spin_in_other_methods": {"ωB97M-V": 0}, "next_configuration_eV": 0.13, "starts_tried": 20}, {"distance_Å": 0.7, "screening": 0.0123, "electrons": "51 σ, 61 π, 28 δ, 8 φ", "spin": 2, "S²": 2.0, "highest_filled_level_eV": -2.49, "dipole_D": -4.99, "next_configuration_eV": 0.05, "starts_tried": 18}, {"distance_Å": 0.8, "screening": 0.0079, "electrons": "51 σ, 61 π, 28 δ, 8 φ", "spin": 2, "S²": 2.0, "highest_filled_level_eV": -2.59, "dipole_D": -3.75, "spin_in_other_methods": {"LDA": 0, "PBE0": 0, "ωB97M-V": 0, "Hartree–Fock": 0}, "next_configuration_eV": 0.01, "starts_tried": 16}, {"distance_Å": 0.9, "screening": 0.00512, "electrons": "52 σ, 60 π, 28 δ, 8 φ", "spin": 0, "S²": 0.54, "highest_filled_level_eV": -3.14, "dipole_D": -0.95, "next_configuration_eV": 0.18, "starts_tried": 12}, {"distance_Å": 1.0, "screening": 0.00334, "electrons": "52 σ, 60 π, 28 δ, 8 φ", "spin": 0, "S²": 0.41, "highest_filled_level_eV": -3.21, "dipole_D": -1.5, "next_configuration_eV": 0.31, "starts_tried": 11}, {"distance_Å": 1.1, "screening": 0.00217, "electrons": "52 σ, 60 π, 28 δ, 8 φ", "spin": 0, "S²": 0.39, "highest_filled_level_eV": -3.26, "dipole_D": -1.55, "next_configuration_eV": 0.38, "starts_tried": 12}, {"distance_Å": 1.2, "screening": 0.0014, "electrons": "52 σ, 60 π, 28 δ, 8 φ", "spin": 0, "S²": 0.42, "highest_filled_level_eV": -3.34, "dipole_D": -1.4, "next_configuration_eV": 0.39, "starts_tried": 42}, {"distance_Å": 1.3, "screening": 0.000869, "electrons": "52 σ, 60 π, 28 δ, 8 φ", "spin": 0, "S²": 0.44, "highest_filled_level_eV": -3.47, "dipole_D": -1.29, "next_configuration_eV": 0.41, "starts_tried": 42}, {"distance_Å": 1.4, "screening": 0.000511, "electrons": "52 σ, 60 π, 28 δ, 8 φ", "spin": 0, "S²": 0.4, "highest_filled_level_eV": -3.66, "dipole_D": -1.36, "next_configuration_eV": 0.48, "starts_tried": 40}, {"distance_Å": 1.5, "screening": 0.000268, "electrons": "52 σ, 60 π, 28 δ, 8 φ", "spin": 0, "S²": 0.3, "highest_filled_level_eV": -3.88, "dipole_D": -1.58, "next_configuration_eV": 0.62, "starts_tried": 41}, {"distance_Å": 1.6, "screening": 0.000106, "electrons": "52 σ, 60 π, 28 δ, 8 φ", "spin": 0, "S²": 0.12, "highest_filled_level_eV": -4.12, "dipole_D": -1.86, "next_configuration_eV": 0.82, "starts_tried": 42}, {"distance_Å": 1.8, "screening": -6.76e-05, "electrons": "52 σ, 60 π, 28 δ, 8 φ", "spin": 0, "S²": 0.0, "highest_filled_level_eV": -4.57, "dipole_D": -2.25, "starts_tried": 45}, {"distance_Å": 2.0, "screening": -0.000128, "electrons": "52 σ, 60 π, 28 δ, 8 φ", "spin": 0, "S²": 0.07, "highest_filled_level_eV": -3.86, "dipole_D": -2.71, "spin_in_other_methods": {"Hartree–Fock": 2}, "next_configuration_eV": 0.39, "starts_tried": 50}]}, "convergence_with_the_basis": [{"distance_Å": 0.6, "r²SCAN_eV": {"double_zeta": 2595.5, "triple_zeta": 2572.5, "quadruple_zeta": 2567.0}, "triple_over_quadruple_in_%": 0.2}, {"distance_Å": 1.0, "r²SCAN_eV": {"double_zeta": 268.8, "triple_zeta": 263.0, "quadruple_zeta": 260.0}, "triple_over_quadruple_in_%": 1.2}, {"distance_Å": 1.4, "r²SCAN_eV": {"double_zeta": 29.49, "triple_zeta": 28.74, "quadruple_zeta": 28.21}, "triple_over_quadruple_in_%": 1.9}, {"distance_Å": 1.6, "r²SCAN_eV": {"double_zeta": 5.507, "triple_zeta": 5.23, "quadruple_zeta": 5.026}, "triple_over_quadruple_in_%": 4.1}], "against_VASP": {"about": "How close VASP's PAW files can come. These are other runs than those above: r²SCAN without spin and with Fermi smearing of 0.3 eV, for the pair and its atoms, so that both codes treat spin and occupations alike. The values are free energies. VASP had its PBE-made files, a cubic box of 11 Å and the stated cutoff. Its error is against PySCF with all electrons, and includes those of its frozen cores, its overlapping spheres, its cutoff and its box, and that of PySCF's basis. The box's reached 3.5% in tests with Cs, at 3 eV. VASP's error is given as a percentage only where the all-electron repulsion is over 3 eV. A null is a run that didn't converge or finish, as VASP's may not where its spheres overlap far.", "values": [{"distance_Å": 1.2, "all_electrons_eV": 89.58, "VASP_eV": {"Hf and Os at 400 eV": 6.543, "Hf_pv and Os_pv at 400 eV": 92.7, "Hf_sv_GW and Os_sv_GW at 900 eV": 102.9}, "error_in_%": {"Hf and Os at 400 eV": -92.7, "Hf_pv and Os_pv at 400 eV": 3.5, "Hf_sv_GW and Os_sv_GW at 900 eV": 14.8}}, {"distance_Å": 1.3, "all_electrons_eV": 50.63, "VASP_eV": {"Hf and Os at 400 eV": -0.937, "Hf_pv and Os_pv at 400 eV": 55.1, "Hf_sv_GW and Os_sv_GW at 900 eV": 60.02}, "error_in_%": {"Hf and Os at 400 eV": -101.9, "Hf_pv and Os_pv at 400 eV": 8.8, "Hf_sv_GW and Os_sv_GW at 900 eV": 18.5}}, {"distance_Å": 1.4, "all_electrons_eV": 26.71, "VASP_eV": {"Hf and Os at 400 eV": -5.314, "Hf_pv and Os_pv at 400 eV": 30.26, "Hf_sv_GW and Os_sv_GW at 900 eV": 32.36}, "error_in_%": {"Hf and Os at 400 eV": -119.9, "Hf_pv and Os_pv at 400 eV": 13.3, "Hf_sv_GW and Os_sv_GW at 900 eV": 21.2}}, {"distance_Å": 1.5, "all_electrons_eV": 12.07, "VASP_eV": {"Hf and Os at 400 eV": -7.648, "Hf_pv and Os_pv at 400 eV": 14.27, "Hf_sv_GW and Os_sv_GW at 900 eV": 15.17}, "error_in_%": {"Hf and Os at 400 eV": -163.4, "Hf_pv and Os_pv at 400 eV": 18.3, "Hf_sv_GW and Os_sv_GW at 900 eV": 25.7}}, {"distance_Å": 1.6, "all_electrons_eV": 3.218, "VASP_eV": {"Hf and Os at 400 eV": -8.722, "Hf_pv and Os_pv at 400 eV": 4.331, "Hf_sv_GW and Os_sv_GW at 900 eV": 4.81}, "error_in_%": {"Hf and Os at 400 eV": -371.0, "Hf_pv and Os_pv at 400 eV": 34.6, "Hf_sv_GW and Os_sv_GW at 900 eV": 49.5}}, {"distance_Å": 1.8, "all_electrons_eV": -4.971, "VASP_eV": {"Hf and Os at 400 eV": -9.095, "Hf_pv and Os_pv at 400 eV": -4.855, "Hf_sv_GW and Os_sv_GW at 900 eV": -4.68}}, {"distance_Å": 2.0, "all_electrons_eV": -7.243, "VASP_eV": {"Hf and Os at 400 eV": -8.575, "Hf_pv and Os_pv at 400 eV": -7.266, "Hf_sv_GW and Os_sv_GW at 900 eV": -7.268}}, {"distance_Å": 2.2, "all_electrons_eV": -7.237, "VASP_eV": {"Hf and Os at 400 eV": -7.632, "Hf_pv and Os_pv at 400 eV": -7.243, "Hf_sv_GW and Os_sv_GW at 900 eV": -7.279}}, {"distance_Å": 2.4, "all_electrons_eV": -6.396, "VASP_eV": {"Hf and Os at 400 eV": -6.467, "Hf_pv and Os_pv at 400 eV": -6.381, "Hf_sv_GW and Os_sv_GW at 900 eV": -6.402}}]}, "notes_on_the_results": {"doubts": ["It has no MP2 or CCSD(T), since these atoms' levels have no common gap under which to freeze their cores and leave few enough electrons."]}, "run_times": ["a free atom's levels in PySCF, in r²SCAN and then Hartree–Fock, to choose its frozen core, 2 runs (1 atoms): 20 s each on 16 vCPUs (AMD EPYC).", "all-electron runs of a free atom in PySCF: a search of its configurations in r²SCAN, and then LDA, PBE0, ωB97M-V, Hartree–Fock, 2 runs (1 atoms): 240 to 513 s each on 16 vCPUs (AMD EPYC).", "all-electron runs of the pair at each distance in PySCF: a search of its configurations in r²SCAN, and then LDA, PBE0, ωB97M-V, Hartree–Fock (2 atoms): 23,566 s on 32 vCPUs (Intel Xeon).", "a search of the pair's configurations, in all-electron Hartree–Fock in PySCF (2 atoms): 14,732 s on 32 vCPUs (Intel Xeon).", "all-electron runs of a free atom in PySCF, from each high-spin filling of its s and d orbitals: r²SCAN, LDA, PBE0, ωB97M-V, Hartree–Fock, 2 runs (1 atoms): 257 to 534 s each on 16 vCPUs (AMD EPYC, Intel Xeon).", "all-electron r²SCAN single points without spin in PySCF, of the pair and its atoms (2 atoms): 671 s on 16 vCPUs (AMD EPYC)."]}